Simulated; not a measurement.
{"formula": "Sn4OSe3", "space_group": "Pmn2_1", "property": "orbital make-up of the electronic states", "method": {"name": "r²SCAN+rVV10, with Löwdin's projections of the states", "program": "our DFT code", "known_error": "In our tests on 61 crystals, our DFT code and VASP agreed within 0.05 eV on a centre and 1 point on a share nine times in ten, but another choice of orbitals often changes a share by 10 to 60% of itself, and typically moves a centre by 0.1 eV, or by 0.3 for an early metal's d and 0.7 for a metal's p."}, "notes": ["Our DFT code projects the states on free atoms' orbitals, made orthogonal by Löwdin's method, and our own script averages over energy, so counts and shares are approximate.", "A shell's centre is the mean energy of the middle 80% of its filled states, over all its element's atoms, and its marks are the means around their 10% and 90% points. Its count includes its share of the bonds, so a formally empty shell has one too.", "What a shell has below the lowest energy that is counted, as in the 2s bands of N, O and F, is left out, so its count can be short.", "Energies are from the valence-band top, and states are counted down to −12 eV, or −17 for Sn 5s. A shell may have gaps between its marks, so its centre is a mean and needn't be a level. Weight in a distant band can pull a mark far out, and the centre too.", "The shares of the highest filled and the lowest empty state are means over any states that are degenerate with them. Those within 0.3 eV can differ, since a flatter band nearby can outweigh that state.", "The rest of the states lies in shells that aren't named, such as most elements' outer s, or in no orbital, as between the atoms.", "These states are calculated without spin–orbit coupling, which would split Se 4p and Sn 5p."], "caution": "The crystal's structure or ground state is in some doubt; see the notes after the results.", "structure": {"cell": {"a": 10.146, "b": 7.063, "c": 6.082}, "sites": [["Sn", "2a", 0, 0.1017, 0], ["Sn", "2a", 0, 0.7349, 0.4589], ["Sn", "4b", 0.1815, 0.7116, 0.9582], ["O", "2a", 0, 0.6506, 0.7902], ["Se", "2a", 0, 0.105, 0.5574], ["Se", "4b", 0.2151, 0.3353, 0.0432]], "relaxed_in": "r²SCAN+rVV10", "starting_structure": "a calculated one from the Alexandria database"}, "values": {"filled_shells": {"Sn 5s": {"electrons_per_atom": 1.7, "centre_eV": -6.05, "lower_mark_eV": -9.2, "upper_mark_eV": -1.1}, "Sn 5p": {"electrons_per_atom": 1.5, "centre_eV": -3.36, "lower_mark_eV": -5.9, "upper_mark_eV": -1.3}, "O 2p": {"electrons_per_atom": 5.0, "centre_eV": -4.49, "lower_mark_eV": -7.9, "upper_mark_eV": -2.2}, "Se 4p": {"electrons_per_atom": 4.5, "centre_eV": -2.98, "lower_mark_eV": -6.3, "upper_mark_eV": -1.1}}, "shares_within_0.3_eV_of_the_valence_band_top_percent": {"Se 4p": 43, "Sn 5s": 31, "Sn 5p": 20, "O 2p": 2, "the rest": 4}, "shares_within_0.3_eV_of_the_conduction_band_bottom_percent": {"Sn 5p": 70, "Se 4p": 12, "Sn 5s": 5, "O 2p": 1, "the rest": 12}, "shares_of_the_highest_filled_state_percent": {"Se 4p": 44, "Sn 5s": 34, "Sn 5p": 17, "O 2p": 2, "the rest": 4}, "shares_of_the_lowest_empty_state_percent": {"Sn 5p": 71, "Se 4p": 18, "O 2p": 2, "Sn 5s": 1, "the rest": 9}}, "ground_state": {"method": "r²SCAN+rVV10", "program": "our DFT code", "energy_above_hull_meV_per_atom": 124, "magnetic_order": "none"}, "notes_on_the_results": {"notes": ["The remaining notes are on the crystal's structure and ground state.", "At its size, the gap in r²SCAN+rVV10 is typically 20 to 40% too narrow, by our tests, and can be under half the real one."]}, "run_times": {"this_property": ["Our DFT code, r²SCAN+rVV10 single point with density of states (16 atoms, 60 k-points, 432-point k-mesh for the density of states): 79 s on 16 vCPUs (AMD EPYC)."]}}